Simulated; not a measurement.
{"formula": "LiGaS2", "space_group": "Pna2_1", "property": "relaxed structure and ground state", "method": {"name": "rVV10", "program": "VASP 6.6.1", "in_general": "The crystal is relaxed with density functional theory in VASP, a plane-wave PAW code, using rVV10, a nonlocal van der Waals functional, with spin. DFT starts from a learned potential's guess (PET-MAD or PET-OMat) where that lies near the starting structure, and from the starting structure too where the guess goes far. A few collinear magnetic orders are tried wherever a moment survives, and the relaxation keeps the starting symmetry unless such an order lowers it. All this is at 0 K, for perfectly ordered crystals, without zero-point energy, spin–orbit coupling or a Hubbard U. VASP gives the energies, forces and stresses, and our own optimiser moves the atoms and the cell, with the stress corrected for the finite cutoff."}, "values": {"volume_Å3_per_atom": 20.37, "density_g_per_cm3": 2.87, "formation_energy_eV_per_atom": -1.083, "band_gap_eV": 2.71, "least_direct_gap_eV": 2.71, "magnetic_order": "none"}, "structure": {"cell": {"a": 6.586, "b": 7.863, "c": 6.293}, "sites": [["Li", "4a", 0.0855, 0.1227, 0], ["Ga", "4a", 0.0751, 0.6258, 0.0027], ["S", "4a", 0.0705, 0.6199, 0.372], ["S", "4a", 0.0913, 0.1323, 0.3843]], "relaxed_in": "rVV10", "starting_structure": "a measured one from the Crystallography Open Database", "before_relaxation": {"space_group": "Pna2_1", "cell": {"a": 6.513, "b": 7.863, "c": 6.218}, "sites": [["Li", "4a", 0.083, 0.123, 0], ["Ga", "4a", 0.0735, 0.626, 0.0068], ["S", "4a", 0.0662, 0.6164, 0.3734], ["S", "4a", 0.0944, 0.1367, 0.392]]}}, "measured": ["Measured at an unlisted temperature: a = 6.513 Å, b = 7.863 Å and c = 6.218 Å (Isaenko et al., Crystal Research and Technology 38, 379, 2003; COD 1531588). The relaxed volume is 2.3% larger. In the measured cell, the relaxed fractional coordinates put every atom within 0.05 Å of its measured place."], "notes_on_the_results": {"notes": ["Relaxed LiGaS₂: space group Pna2_1, 16 atoms in the primitive cell, 20.37 Å³ per atom, 2.87 g/cm³", "Neighbours: Li has 4 S at 2.40 to 2.43 Å [LiS₄ tetrahedron]. Ga has 4 S (1 at 2.31 and 3 at 2.32 Å) [GaS₄ tetrahedron]. S1 has 2 Ga at 2.31 and 2.32 Å and 2 Li at 2.40 and 2.41 Å. S2 has 2 Ga at 2.32 Å and 2 Li at 2.42 and 2.43 Å. The shortest Li–Ga distance is 3.77 Å, Ga–Ga 3.83 Å and Li–Li 3.85 Å.", "Formation energy: −1.083 eV per atom, from bcc Li (space group Im-3m), α-Ga (space group Cmce) and orthorhombic S₈ (space group Fddd).", "Magnetism: no moments survive from a start with parallel spins.", "Band gap (rVV10): 2.71 eV, direct, at Γ."]}, "run_times": {"this_calculation": ["VASP, rVV10 single point, 2 runs (16 atoms): 50 s (72 k-points) and 59 s (3×3×3 k-mesh, spin-polarised, light settings) on 32 vCPUs (AMD EPYC).", "The learned potential PET-OMat, finite-difference Hessian to precondition DFT's relaxation (16 atoms): 12 s on 4 vCPUs (AMD EPYC).", "VASP, rVV10 relaxation (16 atoms, 3×3×3 k-mesh, 3 steps): 80 s on 32 vCPUs (AMD EPYC).", "VASP, rVV10 single point with band energies (16 atoms, 36 k-points, bands at 59 k-points): 76 s on 32 vCPUs (AMD EPYC).", "Together these used 2.4 vCPU-hours."]}}